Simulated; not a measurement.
{"formula": "Ho(IO3)3", "space_group": "P2_1/c", "property": "band gap", "method": {"name": "HSE06, without phonons or spin–orbit coupling, but for the values that name the coupling", "program": "our DFT code", "known_error": "In our tests on crystals other than halides to which it gave 4 to 6 eV, HSE06 missed 14 measured band gaps by 0.4 eV on average, nearly always too narrow, and 28 edges of absorption by as much, either way."}, "notes": ["Real 4f levels can lie within the gap, and absorb light below it.", "Coordinates of k are in the reciprocal axes of the conventional cell.", "The remaining notes are on the crystal's structure and ground state.", "Ho is calculated as trivalent, with its 4f electrons held in the core, so their moment and levels are left out. Its PAW file is pslibrary's, regenerated with an added f projector that was set by agreement with VASP.", "The ground state's values with spin–orbit coupling are our DFT code's without it, plus the changes that VASP finds in r²SCAN, since our DFT code can't add it with our PAW files that hold 4f electrons in the core."], "structure": {"cell": {"a": 8.698, "b": 6.042, "c": 16.478, "beta": 114.65}, "sites": [["Ho", "4e", 0.1477, 0.2119, 0.1048], ["I", "4e", 0.0766, 0.1883, 0.358], ["I", "4e", 0.3544, 0.6497, 0.5206], ["I", "4e", 0.4183, 0.5981, 0.8012], ["O", "4e", 0.0572, 0.0546, 0.6849], ["O", "4e", 0.0913, 0.6047, 0.6687], ["O", "4e", 0.1232, 0.1324, 0.4733], ["O", "4e", 0.1255, 0.6309, 0.4871], ["O", "4e", 0.3423, 0.1746, 0.256], ["O", "4e", 0.3448, 0.5852, 0.8895], ["O", "4e", 0.3517, 0.0638, 0.9405], ["O", "4e", 0.3621, 0.0138, 0.6372], ["O", "4e", 0.3905, 0.026, 0.1171]], "relaxed_in": "r²SCAN", "starting_structure": "a calculated one from the Materials Project"}, "values": {"band_gap_eV": 5.05, "gap_type": "indirect", "valence_top_at": "Γ", "conduction_bottom_at": "zone-boundary point k = (0.5, 0, 0)", "least_direct_gap_eV": 5.11, "least_direct_gap_at": "Γ", "band_gap_with_spin_orbit_eV": 5.0, "least_direct_gap_with_spin_orbit_eV": 5.01}, "ground_state": {"method": "r²SCAN", "program": "our DFT code", "energy_above_hull_meV_per_atom": 0, "band_gap_eV": 4.05, "band_gap_with_spin_orbit_eV": 4.0, "magnetic_order_without_4f_moments": "none"}, "notes_on_the_results": {"notes": ["The gap with spin–orbit coupling is HSE06's, less the 0.05 eV that the coupling takes from the gap in VASP's r²SCAN on this structure. That is only an estimate. The least direct gap with it is estimated in the same way. The coupling can't be added in our DFT code, since our PAW files with 4f electrons in the core are only scalar-relativistic."]}, "run_times": {"this_property": ["Our DFT code, HSE06 single point with band energies (52 atoms, 9 k-points, bands at 8 k-points): 8.0 min on 32 vCPUs (AMD EPYC)."]}}